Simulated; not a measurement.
{"formula": "YSc3Zn4", "space_group": "P4/mmm", "property": "orbital make-up of the electronic states", "method": {"name": "r²SCAN, with Löwdin's projections of the states", "program": "our DFT code", "known_error": "In our tests on 61 crystals, our DFT code and VASP agreed within 0.05 eV on a centre and 1 point on a share nine times in ten, but another choice of orbitals often changes a share by 10 to 60% of itself, and typically moves a centre by 0.1 eV, or by 0.3 for an early metal's d and 0.7 for a metal's p."}, "notes": ["Our DFT code projects the states on free atoms' orbitals, made orthogonal by Löwdin's method, and our own script averages over energy, so counts and shares are approximate.", "A shell's centre is the mean energy of the middle 80% of its filled states, over all its element's atoms, and its marks are the means around their 10% and 90% points. Its count includes its share of the bonds, so a formally empty shell has one too.", "In our tests against measurement (in arXiv:1505.05245 and arXiv:2007.11150), r²SCAN put the d states of Zn and Cd 1.6 to 3.2 eV too high.", "Energies are from the Fermi level, and states are counted down to −17 eV. A shell may have gaps between its marks, so its centre is a mean and needn't be a level. Weight in a distant band can pull a mark far out, and the centre too.", "Densities of states are of both spins, and are converged to about 5%, except beside narrow peaks and in dips. Those at the Fermi level are averaged over about 0.1 eV, so beside a steep edge they take in its tail.", "The rest of the states lies in shells that aren't named, such as most elements' outer s, or in no orbital, as between the atoms. Most metals' empty p shells aren't projected on, so their neighbours' counts and shares take in part of that weight.", "The d shells of Y and Sc are wide enough to take in part of the neighbours' states, so their weight in the filled states and at the Fermi level can be too high."], "values": {"filled_shells": {"Y 4d": {"electrons_per_atom": 2.8, "centre_eV": -1.85, "lower_mark_eV": -4.9, "upper_mark_eV": -0.3}, "Sc 3d": {"electrons_per_atom": 2.1, "centre_eV": -1.55, "lower_mark_eV": -4.6, "upper_mark_eV": -0.2}, "Zn 3d": {"electrons_per_atom": 9.9, "centre_eV": -7.23, "lower_mark_eV": -7.4, "upper_mark_eV": -7.1}}, "states_at_the_fermi_level_per_eV_per_atom": 0.82, "mean_states_per_eV_per_atom_in_ranges_from_the_fermi_level": {"−1.5 to 0 eV": 0.68, "−0.3 to 0 eV": 0.65, "0 to 0.3 eV": 0.91, "0 to 1.5 eV": 0.83}, "shares_at_the_fermi_level_percent": {"Sc 3d": 62, "Y 4d": 17, "Zn 3d": 1, "the rest": 20}, "states_at_the_fermi_level_per_eV_per_atom_of_its_element": {"Y 4d": 1.13, "Sc 3d": 1.35, "Zn 3d": 0.022}}, "structure": {"cell": {"a": 4.794, "c": 6.795}, "sites": [["Y", "1a", 0, 0, 0], ["Sc", "1b", 0, 0, 0.5], ["Sc", "1c", 0.5, 0.5, 0], ["Sc", "1d", 0.5, 0.5, 0.5], ["Zn", "4i", 0, 0.5, 0.2669]], "relaxed_in": "r²SCAN", "starting_structure": "a calculated one from the Alexandria database"}, "ground_state": {"method": "r²SCAN", "program": "our DFT code", "energy_above_hull_meV_per_atom": 14, "magnetic_order": "none"}, "notes_on_the_results": {"notes": ["Within 1.5 eV of the Fermi level the density of states, per eV and atom and averaged over about 0.1 eV, is highest (1.34) at +1.25 eV. Within 1.5 eV of the Fermi level it is lowest (0.23) at +0.75 eV."]}, "run_times": {"this_property": ["Our DFT code, r²SCAN single point with density of states (8 atoms, 384 k-points, 1,960-point k-mesh for the density of states): 13 s on 16 vCPUs (AMD EPYC)."]}}